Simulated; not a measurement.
{"material": "amorphous Si₃₉Y₃₆Al₂₅ oxynitride with 20% N", "nominal_atomic_percent": {"Al": 9.84, "N": 12.13, "O": 48.52, "Si": 15.35, "Y": 14.17}, "how_its_cells_were_made": "The learned potential PET-MAD-S 1.6 cooled 6 melts of about 100 atoms (starting temperature 3900 to 4400 K) at 85 to 96 K/ps, with its pressure corrected to DFT's, to 45% of their starting temperature, and then to 300 K in a few ps. VASP, in r²SCAN+rVV10 without spin, then relaxed each glass's atoms and volume at 0 K. Springs kept the hot anions from pairing. So fast a quench leaves more disorder than a real glass has, and the composition may really crystallise or unmix.", "cell": "Number 2 of 6. One cell's values scatter about the glass's.", "atoms_in_the_cell": {"Al": 10, "N": 12, "O": 48, "Si": 15, "Y": 14}, "structure": {"method": "A learned potential's quench, last relaxed in r²SCAN+rVV10 by our DFT code.", "cubic_cell_side_angstrom": 10.806, "positions_angstrom": {"Al": [[6.84, 10.57, 6.74], [0.49, 6.45, 8.07], [6.7, 4.29, 10.61], [2.81, 7.76, 6.24], [7.95, 3.28, 5.93], [2.48, 0.05, 5.63], [10.41, 10.24, 2.95], [2.0, 4.8, 6.81], [8.47, 10.24, 0.3], [0.79, 0.18, 0.56]], "N": [[1.2, 10.73, 2.33], [5.41, 9.94, 7.8], [2.39, 9.11, 5.12], [6.25, 2.8, 9.59], [0.38, 2.52, 4.0], [9.93, 5.08, 3.98], [2.63, 4.65, 3.13], [3.9, 0.49, 9.81], [7.8, 7.94, 3.65], [9.88, 7.08, 8.99], [6.37, 3.62, 6.84], [9.56, 7.23, 5.56]], "O": [[10.05, 0.42, 10.54], [1.44, 1.87, 0.64], [4.83, 4.38, 4.33], [1.31, 7.73, 7.19], [9.13, 9.87, 1.87], [10.41, 4.94, 10.28], [9.54, 0.31, 4.22], [6.9, 3.82, 1.53], [7.85, 7.83, 7.44], [6.69, 9.62, 1.17], [0.99, 2.38, 8.96], [7.85, 9.52, 5.72], [4.27, 4.22, 8.58], [8.78, 6.69, 0.79], [6.49, 6.97, 5.45], [6.85, 1.4, 2.49], [7.46, 0.81, 10.6], [8.95, 2.54, 9.18], [7.42, 3.22, 4.22], [2.7, 5.01, 0.54], [7.81, 5.33, 9.66], [9.18, 2.93, 2.22], [5.41, 5.44, 0.1], [0.29, 5.24, 6.61], [0.65, 0.57, 5.94], [3.78, 9.8, 1.21], [5.32, 8.91, 3.88], [8.21, 8.95, 9.88], [8.57, 4.88, 6.38], [7.66, 0.79, 7.94], [1.31, 6.84, 2.03], [9.37, 2.16, 6.13], [2.85, 3.64, 5.83], [1.95, 5.46, 8.44], [4.15, 7.45, 7.37], [4.64, 1.81, 7.59], [1.63, 9.81, 10.39], [4.08, 2.45, 1.39], [0.1, 8.71, 3.64], [2.83, 6.04, 5.59], [5.62, 6.62, 2.56], [0.46, 4.21, 1.83], [2.84, 0.04, 7.33], [5.86, 7.32, 9.15], [3.32, 1.13, 4.53], [6.39, 0.73, 5.36], [9.85, 9.62, 7.81], [3.8, 8.56, 9.65]], "Si": [[5.44, 3.16, 8.14], [3.22, 9.87, 10.49], [7.98, 7.89, 5.48], [1.74, 5.29, 1.87], [3.28, 4.74, 4.65], [10.38, 1.48, 5.01], [9.27, 6.02, 10.17], [7.59, 2.83, 2.66], [7.56, 1.72, 9.27], [9.81, 5.58, 5.57], [6.15, 7.54, 3.8], [8.97, 8.44, 8.52], [10.39, 3.71, 3.17], [4.95, 8.44, 8.39], [4.19, 0.31, 8.14]], "Y": [[2.87, 2.63, 10.03], [4.69, 4.58, 2.04], [2.35, 8.86, 2.89], [6.71, 7.58, 0.56], [7.24, 10.22, 3.57], [5.05, 2.35, 5.26], [10.31, 1.03, 8.12], [5.45, 0.68, 0.84], [0.11, 9.01, 5.85], [10.41, 2.91, 10.77], [3.7, 6.09, 9.63], [2.24, 1.93, 2.76], [9.74, 7.09, 2.85], [6.8, 5.88, 7.46]]}}, "density": {"method": "The volume that VASP's r²SCAN+rVV10 gave after the learned potential's quench.", "known_error": "It was 4% from the measured density (root mean square) in 45 oxide glasses and dense films.", "g_per_cm3": 3.78}, "thermal_conductivity": {"method": "Calculated by the harmonic theory of Allen and Feldman, in r²SCAN+rVV10 without spin, by our plane-wave PAW DFT code. That relaxed the cell's atoms again at its volume, to 0.003 eV/Å, and found its force constants by perturbation theory, at 500 eV and Γ. They were interpolated to 4×4×4 wavevectors, with the long-ranged forces of the Born charges. A mode's diffusivity sums its couplings to the others by the heat flux, and we gave that sum's delta function a Gaussian's standard deviation of 1.3 meV, which is four spacings of the lower half of the modes. The modes have Bose–Einstein statistics, and the structure is frozen at every temperature. Anharmonicity, the long free paths of sound waves, any electrons' heat and a film's interfaces are left out.", "known_error": "It usually reads low, and it failed its check on films. For about 55 bulk oxide glasses at room temperature, it gave a median 0.8 of the measured value, and 0.65 to 1.1 for eight in ten. About a quarter of those were measured as diffusivities, which we multiplied by our own heat capacities. For 19 oxide and nitride films the median was 0.8 too, but that range was 0.5 to 1.6, and it predicted the changes between one laboratory's films no better than assuming none. In–Zn and In–Ga–Zn oxides read 0.45 to 0.75, and no oxide of Hf or Zr could be checked. Other temperatures are nearly unchecked, and the cold values can be much lower still, as Si₃N₄'s was at 100 K.", "at_300_k_w_per_m_k": 0.876, "along_x_y_and_z_at_300_k_w_per_m_k": [0.886, 0.831, 0.909], "by_temperature_w_per_m_k": {"100 K": 0.43, "150 K": 0.606, "200 K": 0.728, "250 K": 0.814, "300 K": 0.876, "400 K": 0.955, "500 K": 1.0, "600 K": 1.03}}, "dielectric_response": {"method": "Perturbation theory in r²SCAN+rVV10 by our DFT code, on a shifted 2×2×2 mesh, with the ions' part from the harmonic modes at Γ. One soft mode can dominate that part in a cell.", "known_error": "These weren't themselves checked against measurements. In 356 oxide cells both constants were a median 2% above those of a method in VASP, whose static constant erred by about 25% against measured oxides. That one was 1.6 to 1.8 times too high for five of nine films with much La or Zr, and only 0.4 to 0.6 of the four highest measured constants, those of Nb₂O₅, SrTa₂O₆, LaLuO₃ and a bismuth borate.", "electronic_dielectric_constant": 3.33, "static_dielectric_constant": 11.1, "mean_born_charges_e": {"Al": 2.73, "N": -2.33, "O": -2.03, "Si": 3.13, "Y": 3.65}}, "run_times": ["r²SCAN+rVV10 relaxation, perturbation theory with a field and Allen–Feldman sums in our DFT code (99 atoms): 460 s on 16 vCPUs (AMD EPYC)."]}